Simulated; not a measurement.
{"formula": "Zr5TaRh6", "space_group": "C2/m", "property": "electric field gradients and quadrupole couplings", "method": {"name": "r²SCAN", "program": "dft", "known_error": "In our tests on 74 crystals, 83 quadrupole couplings of various elements lay typically 10% from the measured ones, and within 25% four times in five, though small ones can be far off."}, "notes": ["The gradients are for atoms at rest. Vzz is the tensor's principal value of largest size. A coupling is the size of eQVzz/h, for the isotope's tabulated quadrupole moment Q (Stone, IAEA, INDC(NDS)-0833, 2021). A site's number counts its element's sites in the structure's order.", "Spin–orbit coupling is left out, which can move the gradients at and beside Ta. In our tests it moved some heavy elements' by next to nothing, and Bi's in Bi₂Se₃ by over half."], "structure": {"cell": {"a": 15.363, "b": 4.303, "c": 6.627, "beta": 102.45}, "sites": [["Zr", "2a", 0, 0, 0], ["Zr", "4i", 0.3231, 0, 0.9113], ["Zr", "4i", 0.3247, 0, 0.4125], ["Ta", "2c", 0, 0, 0.5], ["Rh", "4i", 0.1406, 0, 0.3239], ["Rh", "4i", 0.1407, 0, 0.8169], ["Rh", "4i", 0.4999, 0, 0.2663]], "relaxed_in": "r²SCAN", "starting_structure": "a guess, made by putting other elements into another crystal's structure, and relaxing or resizing it with learned potentials"}, "values": {"sites": {"Zr1": {"Vzz_1e21_V_per_m2": 3.85, "asymmetry": 0.7, "isotope": "91Zr", "quadrupole_coupling_size_MHz": 16.4, "highest_NQR_line_MHz": 4.55}, "Zr2": {"Vzz_1e21_V_per_m2": 2.45, "asymmetry": 0.79, "isotope": "91Zr", "quadrupole_coupling_size_MHz": 10.4, "highest_NQR_line_MHz": 2.86}, "Zr3": {"Vzz_1e21_V_per_m2": 2.3, "asymmetry": 0.6, "isotope": "91Zr", "quadrupole_coupling_size_MHz": 9.79, "highest_NQR_line_MHz": 2.77}, "Ta": {"Vzz_1e21_V_per_m2": 6.79, "asymmetry": 0.14, "Vzz_axis": "along b", "isotope": "181Ta", "quadrupole_coupling_size_MHz": 520, "highest_NQR_line_MHz": 111}, "Rh1": {"Vzz_1e21_V_per_m2": 7.42, "asymmetry": 0.08}, "Rh2": {"Vzz_1e21_V_per_m2": 7.17, "asymmetry": 0.08}, "Rh3": {"Vzz_1e21_V_per_m2": -9.37, "asymmetry": 0.27}}}, "ground_state": {"method": "r²SCAN", "program": "dft", "energy_above_hull_meV_per_atom": 0, "magnetic_order": "none"}, "notes_on_the_results": {"notes": ["By Löwdin's projections, Ta's d orbitals hold 3.85 electrons, and dxy + dx²−y² − (dxz + dyz)/2 − dz² is +0.07, with z along the axis of Vzz. These counts move charge from anions to cations, so they compare only between sites with like neighbours, and to about 0.03 electron. A positive imbalance makes Vzz more positive, but uneven p orbitals, which aren't counted, often outweigh it.", "At Zr1, Zr2, Zr3, Rh1, Rh2 and Rh3, a coarser mesh of k-points may change the gradient by up to a quarter, or by 0.04 × 10²¹ V/m² where it is small."]}, "run_times": {"this_property": ["r²SCAN single point with electric field gradients, 2 runs (12 atoms): 17 s (540 k-points) and 36 s (1,024 k-points) on 16 vCPUs (AMD EPYC).", "r²SCAN single point (12 atoms, 540 k-points): 26 s on 16 vCPUs (AMD EPYC).", "Together these used 21 vCPU-minutes."]}}